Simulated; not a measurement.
{"formula": "C3H10N10O", "space_group": "P-1", "property": "spin–orbit splittings at the band edges", "method": {"name": "r²SCAN with spin–orbit coupling", "program": "dft", "known_error": "In our tests on 11 semiconductors with no atom heavier than tellurium, r²SCAN's split-off energies were typically 5% under the measured ones (in Carrier and Wei, arXiv:cond-mat/0403409), while its gaps are usually too narrow, and its spin splittings have had only one test against measurement (Sakano et al., arXiv:1205.3005)."}, "notes": ["The bands, and so the gap, were made self-consistent with spin–orbit coupling, with no atom moved.", "The crystal has an inversion, which with time reversal keeps every level twofold, so no band's spins are split.", "Coordinates of k are in the reciprocal axes of the conventional cell.", "The remaining notes are on the crystal's structure and ground state.", "In a crystal of molecules, the gap in r²SCAN+rVV10 was typically 35 to 45% narrower than by G₀W₀ in our tests."], "values": {"r²SCAN_gap_without_the_coupling_eV": 2.68, "r²SCAN_gap_with_the_coupling_eV": 2.68, "valence_top_at": "zone-boundary point k = (0.5, 0.5, 0)", "conduction_bottom_at": "zone-boundary point k = (0.5, 0.5, 0.5)", "valence_spin_splitting_meV": 0, "valence_spin_splitting_coefficient_α_eV_Å": 0, "conduction_spin_splitting_meV": 0, "conduction_spin_splitting_coefficient_α_eV_Å": 0}, "structure": {"cell": {"a": 3.582, "b": 7.811, "c": 14.73, "alpha": 84.5, "beta": 85.32, "gamma": 83.42}, "sites": [["C", "2i", 0.0748, 0.318, 0.3223], ["C", "2i", 0.3364, 0.744, 0.4568], ["C", "2i", 0.3844, 0.1473, 0.8445], ["H", "2i", 0.1988, 0.6687, 0.0211], ["H", "2i", 0.201, 0.2828, 0.0244], ["H", "2i", 0.1159, 0.732, 0.4119], ["H", "2i", 0.1819, 0.9615, 0.9345], ["H", "2i", 0.2582, 0.919, 0.2628], ["H", "2i", 0.331, 0.6977, 0.2478], ["H", "2i", 0.3333, 0.3981, 0.8753], ["H", "2i", 0.4546, 0.3685, 0.5465], ["H", "2i", 0.4636, 0.8634, 0.438], ["H", "2i", 0.4727, 0.8858, 0.8414], ["O", "2i", 0.4557, 0.4186, 0.11], ["N", "2i", 0.0127, 0.1488, 0.3245], ["N", "2i", 0.0403, 0.2474, 0.9765], ["N", "2i", 0.0406, 0.6162, 0.5985], ["N", "2i", 0.1455, 0.891, 0.5938], ["N", "2i", 0.1733, 0.7506, 0.5497], ["N", "2i", 0.2244, 0.4214, 0.2501], ["N", "2i", 0.2268, 0.2804, 0.8897], ["N", "2i", 0.3231, 0.3337, 0.1812], ["N", "2i", 0.3336, 0.9865, 0.8745], ["N", "2i", 0.4189, 0.8178, 0.2355]], "relaxed_in": "r²SCAN+rVV10", "starting_structure": "a measured one from the Crystallography Open Database"}, "ground_state": {"method": "r²SCAN+rVV10", "program": "dft", "energy_above_hull_meV_per_atom": 278, "magnetic_order": "none"}, "notes_on_the_results": {"notes": ["Without the coupling, neither edge is a threefold level that lies clear of the other bands, so no split-off energy is given.", "The remaining notes are on the crystal's structure and ground state.", "Its volume ends 8% smaller than in the measured structure from which it began. The calculation leaves out thermal and zero-point expansion."]}, "run_times": {"this_property": ["r²SCAN single point, 2 runs (48 atoms): 7 s (24 k-points) and 17 s (108 k-points) on 16 vCPUs (AMD EPYC).", "r²SCAN single point with band energies, 2 runs (48 atoms, 24 k-points): 14 s (bands at 31 k-points) and 15 s (bands at 94 k-points) on 16 vCPUs (AMD EPYC).", "r²SCAN+SOC single point with band energies (48 atoms, 24 k-points, with a search for the band edges over many further k-points): 19 s on 16 vCPUs (AMD EPYC).", "Together these used 19 vCPU-minutes."]}}